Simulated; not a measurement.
{"formula": "LaCo2In9", "space_group": "P6/mmm", "property": "Bader charges", "method": {"name": "r²SCAN, with Bader's analysis of the density", "program": "our DFT code", "known_error": "In our tests on over 100 crystals, our DFT code's and VASP's mean charges of an element differed by 0.01 e in the median, and by about 0.3 e at most, in perchlorates, where our DFT code's match a calculation with all the electrons."}, "notes": ["Sites are numbered by element in the order of the structure's list, and are given only where an element's atoms differ by 0.05 e or more.", "A Bader charge is not an oxidation state: in a salt it's usually smaller, and in an alloy it also counts how the atoms share the space.", "Our own script averages the atoms' charges, and gives any maximum of the density on a bond between two like atoms of a non-metal or metalloid to those atoms.", "Electrons between the atoms, as in an electride, count as an atom's unless the density has a maximum there.", "The remaining notes are on the crystal's structure and ground state.", "r²SCAN puts the magnetic metals Cr, Fe and Co too low in energy beside many of their compounds, so one that has been made can seem unstable, most of all where that element is among its competing phases."], "caution": "The crystal's structure or ground state is in some doubt; see the notes after the results.", "values": {"mean_charges_e": {"La": 1.39, "Co": -0.51, "In": -0.04}, "charges_of_unlike_sites_e": {"In1": 0.09, "In2": -0.1}, "mean_basin_volumes_Å3": {"La": 29.5, "Co": 15.0, "In": 23.7}}, "structure": {"cell": {"a": 8.671, "c": 4.184}, "sites": [["La", "1a", 0, 0, 0], ["Co", "2c", "1/3", "2/3", 0], ["In", "3f", 0.5, 0, 0], ["In", "6m", 0.2066, 0.4132, 0.5]], "relaxed_in": "r²SCAN", "starting_structure": "a guess, made by putting other elements into a known structure and scaling its cell"}, "ground_state": {"method": "r²SCAN", "program": "our DFT code", "energy_above_hull_meV_per_atom": 84, "magnetic_order": "antiferromagnetic", "kind_of_order_is_decided_in_this_method": false}, "notes_on_the_results": {"notes": ["The remaining notes are on the crystal's structure and ground state.", "The magnetic order is undecided, since the lowest states are too close to rank with confidence. DFT often gives a metal weak moments that the real one lacks, so this one's may not be real."]}, "run_times": {"this_property": ["Our DFT code, r²SCAN single point with Bader charges (24 atoms, 6×6×6 k-mesh, spin-polarised): 75 s on 16 vCPUs (AMD EPYC)."]}}